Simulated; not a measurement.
{"formula": "WMo2Te2Se4", "space_group": "P3m1", "property": "Bader charges", "method": {"name": "r²SCAN+rVV10, with Bader's analysis of the density", "program": "our DFT code", "known_error": "In our tests on over 100 crystals, our DFT code's and VASP's mean charges of an element differed by 0.01 e in the median, and by about 0.3 e at most, in perchlorates, where our DFT code's match a calculation with all the electrons."}, "notes": ["Sites are numbered by element in the order of the structure's list, and are given only where an element's atoms differ by 0.05 e or more.", "A Bader charge is not an oxidation state: in a salt it's usually smaller, and in an alloy it also counts how the atoms share the space.", "Our own script averages the atoms' charges, and gives any maximum of the density on a bond between two like atoms of a non-metal or metalloid to those atoms.", "The values leave out spin–orbit coupling.", "The remaining notes are on the crystal's structure and ground state.", "Without spin–orbit coupling, a narrow gap in r²SCAN+rVV10 of a compound of Sb, Te, Hg or Tl can be too wide as well as too narrow."], "structure": {"cell": {"a": 3.375, "c": 20.897}, "sites": [["W", "1a", 0, 0, 0], ["Mo", "1b", "1/3", "2/3", 0.3109], ["Mo", "1b", "1/3", "2/3", 0.6703], ["Te", "1a", 0, 0, 0.5813], ["Te", "1a", 0, 0, 0.7593], ["Se", "1a", 0, 0, 0.2327], ["Se", "1a", 0, 0, 0.3891], ["Se", "1b", "1/3", "2/3", 0.0784], ["Se", "1b", "1/3", "2/3", 0.9215]], "relaxed_in": "r²SCAN+rVV10", "starting_structure": "a calculated one from the Alexandria database"}, "values": {"mean_charges_e": {"W": 1.19, "Mo": 0.85, "Te": -0.3, "Se": -0.57}, "charges_of_unlike_sites_e": {"Mo1": 1.09, "Mo2": 0.62, "Se1": -0.54, "Se2": -0.55, "Se3": -0.6, "Se4": -0.61}, "mean_basin_volumes_Å3": {"W": 14.7, "Mo": 14.8, "Te": 29.9, "Se": 25.5}}, "ground_state": {"method": "r²SCAN+rVV10", "program": "our DFT code", "energy_above_hull_meV_per_atom": 39, "magnetic_order": "none"}, "run_times": {"this_property": ["Our DFT code, r²SCAN+rVV10 single point with Bader charges (9 atoms, 242 k-points): 44 s on 4 vCPUs (AMD EPYC)."]}}